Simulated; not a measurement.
{"material": "amorphous Sc₀.₉Ta₀.₁O₁.₁₆N₀.₂₉ on 4H-SiC", "family": "amorphous insulators on GaN and silicon carbide", "design": {"channel": "4H-SiC", "host": "Sc", "guest": "Ta", "share": 0.1, "nitrogen": 0.2}, "what": "one cell of amorphous Sc₀.₉Ta₀.₁O₁.₁₆N₀.₂₉", "formula": "Sc38Ta4N12O49", "method": "Quenched from the melt with the learned potential PET-MAD, which also gave the vibrations, and relaxed with its cell in r²SCAN (our DFT code). The gap with vibrations is from one snapshot, so its difference from the gap at rest is noisy. A gap is at Γ. It passes over one filled level for every 20 anions, and up to as many empty ones that are spread over fewer than ten atoms. The optical permittivity is from r²SCAN in VASP.", "check_against_measurements": {"summary": "Barriers for holes were compared with 18 photoemission values from three groups, mostly of simple oxides on GaN. A change of insulator within one group's values was 0.63 eV off, against 1.03 eV for predicting no change, but among the metal oxides alone it was hardly better than predicting no change. Barriers for electrons failed the same check (1.6 eV off, no better than no change), and oxynitrides, the interface's own dipole and the other properties are unchecked.", "properties": {"barrier for holes": {"bar": "missed, with an error in a change of 0.63 eV, where 0.5 was allowed and predicting no change gives 1.03", "least_change_taken_as_resolved": "0.65 eV"}}, "failed": {"barrier for electrons": "an error in a change of 1.63 eV, against a bar of 0.50 and 1.60 for predicting no change"}}, "known_limit": "Against 12 measured cases on GaN and SiC, ten of this method's conduction edges were within about 0.8 eV, as often high as low. MgO's was about 3 eV too low, and that of an oxide of Al and Ti 1.5 eV too high. So a change in the barrier for electrons between insulators was no better than predicting none.", "caveats": ["By our own rule, a cell is partly crystallised if its cations' strongest Bragg peak is over half a perfect crystal's. Glassy ones have 0.15 to 0.4 of it, and some lie between.", "The hybrid's gaps of these glasses can miss those of real films by about 2 eV either way. Silica's is 9.9 eV against a measured 8.9 (Afanas'ev and Stesmans, 2000), and MgO's barriers on GaN are 2.3 eV for holes and 0.1 for electrons, against a measured 1.2 and 2.8 (Supardan and colleagues, 2019)."], "quench_ps": 13.8, "partly_crystallised": false, "gap_ev": {"r2scan": 3.277, "hse06": 4.19, "dielectric_dependent_pbe0": 4.639, "dielectric_dependent_pbe0_with_vibrations": 4.477}, "cations": {"Sc": {"anions_around": 5.789, "median_bond_angstrom": 2.125}, "Ta": {"anions_around": 5.25, "median_bond_angstrom": 1.981}}, "largest_force_left_ev_angstrom": 0.124, "structure_from_learned_potential": {"lattice_angstrom": [[11.035, 0.0, 0.0], [0.0, 11.035, 0.0], [0.0, 0.0, 11.035]], "sites_fractional": [["O", 0.202, 0.9065, 0.6927], ["Sc", 0.4166, 0.1977, 0.4675], ["Sc", 0.154, 0.0861, 0.7501], ["O", 0.7798, 0.6853, 0.6715], ["Sc", 0.5852, 0.9151, 0.5186], ["O", 0.3969, 0.0881, 0.7826], ["O", 0.8746, 0.4984, 0.3565], ["Sc", 0.0601, 0.8325, 0.8309], ["O", 0.3188, 0.4611, 0.7728], ["O", 0.1555, 0.2649, 0.7625], ["Sc", 0.6453, 0.2973, 0.6037], ["O", 0.9484, 0.4232, 0.7546], ["O", 0.5225, 0.2108, 0.309], ["O", 0.3108, 0.0964, 0.1169], ["Sc", 0.3381, 0.2739, 0.7372], ["Sc", 0.7898, 0.5191, 0.7465], ["O", 0.2841, 0.149, 0.5987], ["N", 0.0097, 0.9855, 0.1558], ["Sc", 0.3842, 0.8873, 0.7496], ["N", 0.5773, 0.0726, 0.9646], ["O", 0.6567, 0.7716, 0.9044], ["Sc", 0.2384, 0.0006, 0.5145], ["O", 0.2881, 0.597, 0.079], ["Ta", 0.9439, 0.1438, 0.154], ["N", 0.398, 0.7502, 0.3067], ["O", 0.9246, 0.5255, 0.0887], ["O", 0.4957, 0.512, 0.9402], ["O", 0.552, 0.9564, 0.2168], ["O", 0.7666, 0.9576, 0.5011], ["O", 0.5674, 0.1197, 0.5692], ["Sc", 0.1291, 0.4946, 0.7676], ["Sc", 0.5782, 0.7307, 0.2608], ["Sc", 0.1132, 0.7578, 0.3008], ["N", 0.78, 0.0328, 0.7699], ["O", 0.3864, 0.7195, 0.8129], ["O", 0.9835, 0.6966, 0.4476], ["O", 0.6463, 0.5541, 0.1961], ["Sc", 0.352, 0.7369, 0.4759], ["O", 0.8986, 0.8235, 0.9231], ["Sc", 0.8358, 0.6049, 0.2172], ["Ta", 0.4086, 0.0943, 0.9651], ["O", 0.1399, 0.4458, 0.5848], ["O", 0.147, 0.7737, 0.9768], ["O", 0.3602, 0.3848, 0.1662], ["O", 0.9741, 0.7423, 0.1823], ["Sc", 0.2639, 0.2382, 0.2401], ["Sc", 0.8357, 0.3197, 0.3998], ["O", 0.2231, 0.8528, 0.186], ["Sc", 0.6027, 0.3606, 0.9387], ["Sc", 0.5481, 0.3863, 0.2544], ["Sc", 0.0805, 0.7691, 0.5872], ["O", 0.3992, 0.9052, 0.5459], ["Sc", 0.31, 0.4376, 0.9868], ["Sc", 0.1714, 0.9587, 0.051], ["N", 0.9387, 0.8724, 0.6493], ["Sc", 0.3706, 0.9339, 0.2506], ["O", 0.6611, 0.3844, 0.4351], ["O", 0.182, 0.8415, 0.4489], ["Sc", 0.5931, 0.5568, 0.493], ["Sc", 0.0539, 0.504, 0.4143], ["O", 0.4617, 0.5065, 0.3673], ["N", 0.1217, 0.4644, 0.9516], ["O", 0.9089, 0.2266, 0.0001], ["N", 0.352, 0.9292, 0.9475], ["Sc", 0.094, 0.6079, 0.067], ["Sc", 0.6422, 0.6222, 0.0112], ["O", 0.0101, 0.3281, 0.4383], ["O", 0.5033, 0.7423, 0.0797], ["Sc", 0.8233, 0.7701, 0.5153], ["O", 0.4356, 0.6051, 0.5823], ["Sc", 0.343, 0.7452, 0.9898], ["Sc", 0.3179, 0.4573, 0.5201], ["Sc", 0.7668, 0.8341, 0.7807], ["Sc", 0.6086, 0.8913, 0.0428], ["Sc", 0.0194, 0.294, 0.6152], ["Sc", 0.5869, 0.0765, 0.7474], ["O", 0.3102, 0.0719, 0.3617], ["O", 0.4447, 0.3334, 0.5957], ["N", 0.7401, 0.7738, 0.1442], ["Ta", 0.8629, 0.0486, 0.6169], ["Sc", 0.6418, 0.1274, 0.1954], ["O", 0.0376, 0.1014, 0.6105], ["N", 0.7453, 0.4836, 0.918], ["Sc", 0.3195, 0.5658, 0.2585], ["N", 0.7804, 0.0212, 0.0813], ["N", 0.6442, 0.7382, 0.4437], ["O", 0.8186, 0.1836, 0.2709], ["O", 0.293, 0.3229, 0.3972], ["Sc", 0.4643, 0.5661, 0.7587], ["O", 0.0872, 0.0079, 0.8938], ["O", 0.5789, 0.8971, 0.7006], ["O", 0.632, 0.2888, 0.1043], ["O", 0.233, 0.601, 0.4374], ["Sc", 0.9366, 0.4079, 0.9549], ["O", 0.085, 0.2297, 0.1939], ["O", 0.3912, 0.2732, 0.9235], ["Sc", 0.766, 0.1293, 0.9287], ["Ta", 0.8782, 0.8683, 0.0898], ["O", 0.0947, 0.672, 0.7373], ["O", 0.6479, 0.2487, 0.7966], ["O", 0.6305, 0.4796, 0.666], ["O", 0.1269, 0.5743, 0.2499], ["N", 0.8269, 0.2262, 0.5763]]}, "structure_after_r2scan": {"lattice_angstrom": [[10.898, 0.287, 0.13], [0.287, 10.74, 0.023], [0.13, 0.023, 11.371]], "sites_fractional": [["O", 0.1996, 0.908, 0.7057], ["Sc", 0.4132, 0.2011, 0.4568], ["Sc", 0.1727, 0.0919, 0.7724], ["O", 0.7914, 0.6764, 0.6819], ["Sc", 0.5764, 0.917, 0.5079], ["O", 0.3805, 0.0753, 0.7958], ["O", 0.8925, 0.4789, 0.3564], ["Sc", 0.0682, 0.8379, 0.8351], ["O", 0.3165, 0.4604, 0.729], ["O", 0.1631, 0.2761, 0.7583], ["Sc", 0.6344, 0.2919, 0.5862], ["O", 0.9503, 0.4173, 0.7635], ["O", 0.525, 0.2214, 0.3138], ["O", 0.2803, 0.0969, 0.114], ["Sc", 0.361, 0.2708, 0.7267], ["Sc", 0.7838, 0.5019, 0.7395], ["O", 0.2944, 0.1599, 0.5977], ["N", 0.01, 0.9879, 0.1589], ["Sc", 0.3894, 0.8784, 0.7509], ["N", 0.592, 0.0965, 0.9345], ["O", 0.6703, 0.7563, 0.914], ["Sc", 0.2227, 0.0122, 0.532], ["O", 0.2853, 0.586, 0.09], ["Ta", 0.9293, 0.1477, 0.1527], ["N", 0.4811, 0.8579, 0.3543], ["O", 0.8965, 0.5587, 0.063], ["O", 0.4651, 0.4936, 0.9264], ["O", 0.5076, 0.0198, 0.1383], ["O", 0.7695, 0.9519, 0.5098], ["O", 0.5577, 0.1129, 0.5559], ["Sc", 0.1281, 0.4867, 0.7706], ["Sc", 0.5896, 0.7137, 0.269], ["Sc", 0.1162, 0.7501, 0.316], ["N", 0.7744, 0.0357, 0.761], ["O", 0.3923, 0.708, 0.8139], ["O", 0.9904, 0.6944, 0.4512], ["O", 0.6879, 0.5396, 0.198], ["Sc", 0.3607, 0.7599, 0.4579], ["O", 0.8978, 0.8473, 0.93], ["Sc", 0.8572, 0.6077, 0.2351], ["Ta", 0.4173, 0.0826, 0.9819], ["O", 0.1202, 0.4692, 0.5821], ["O", 0.1562, 0.7716, 0.9825], ["O", 0.3228, 0.3569, 0.1609], ["O", 0.9828, 0.7471, 0.19], ["Sc", 0.2251, 0.2349, 0.2481], ["Sc", 0.8507, 0.3055, 0.4049], ["O", 0.2433, 0.8402, 0.2107], ["Sc", 0.5771, 0.3382, 0.9305], ["Sc", 0.5847, 0.3997, 0.2635], ["Sc", 0.0887, 0.7572, 0.5935], ["O", 0.3896, 0.903, 0.5679], ["Sc", 0.2993, 0.4197, 0.9961], ["Sc", 0.1772, 0.9434, 0.0627], ["N", 0.9448, 0.8685, 0.6573], ["Sc", 0.3687, 0.9634, 0.2502], ["O", 0.6689, 0.3871, 0.4257], ["O", 0.1805, 0.8513, 0.4569], ["Sc", 0.5919, 0.5558, 0.4909], ["Sc", 0.0675, 0.4773, 0.409], ["O", 0.478, 0.5506, 0.3286], ["N", 0.1158, 0.4656, 0.9526], ["O", 0.902, 0.2245, 0.9986], ["N", 0.3815, 0.9105, 0.9624], ["Sc", 0.0938, 0.6129, 0.0682], ["Sc", 0.6993, 0.602, 0.0233], ["O", 0.0279, 0.2981, 0.4481], ["O", 0.5154, 0.7198, 0.0967], ["Sc", 0.8275, 0.7606, 0.5228], ["O", 0.4277, 0.6216, 0.5718], ["Sc", 0.3665, 0.7164, 0.9905], ["Sc", 0.3033, 0.4801, 0.534], ["Sc", 0.7619, 0.829, 0.7805], ["Sc", 0.601, 0.8728, 0.0421], ["Sc", 0.0219, 0.2903, 0.6227], ["Sc", 0.5802, 0.0751, 0.7459], ["O", 0.2877, 0.0922, 0.3668], ["O", 0.4434, 0.3495, 0.5545], ["N", 0.741, 0.7797, 0.1575], ["Ta", 0.8694, 0.0398, 0.6194], ["Sc", 0.6329, 0.142, 0.186], ["O", 0.0482, 0.097, 0.6288], ["N", 0.7333, 0.4537, 0.9059], ["Sc", 0.3012, 0.5157, 0.2577], ["N", 0.7769, 0.0264, 0.0926], ["N", 0.6777, 0.7075, 0.4365], ["O", 0.8041, 0.1903, 0.271], ["O", 0.2613, 0.3724, 0.3823], ["Sc", 0.4664, 0.5542, 0.7507], ["O", 0.101, 0.0121, 0.9088], ["O", 0.5821, 0.8893, 0.7023], ["O", 0.6115, 0.3038, 0.1048], ["O", 0.241, 0.6215, 0.4141], ["Sc", 0.9302, 0.4085, 0.9522], ["O", 0.0498, 0.253, 0.2], ["O", 0.3787, 0.2598, 0.9273], ["Sc", 0.7836, 0.1019, 0.9283], ["Ta", 0.8791, 0.8708, 0.0979], ["O", 0.1042, 0.6732, 0.7483], ["O", 0.5575, 0.2691, 0.7542], ["O", 0.629, 0.4804, 0.6529], ["O", 0.1108, 0.5589, 0.2466], ["N", 0.8277, 0.23, 0.5818]]}, "run_times": ["r²SCAN and HSE06 on the channel's crystal in our DFT code (8 atoms): 8 s on 16 vCPUs (Intel Xeon).", "melt, quench and vibrations of the glass with PET-MAD, 6 runs (103 atoms): 1,211 to 1,983 s each on 4 vCPUs (AMD EPYC, Intel Xeon).", "r²SCAN relaxation of the glass in our DFT code, 6 runs (103 atoms): 178 to 1,308 s each on 16 vCPUs (Intel Xeon).", "levels of the glass in our DFT code, once with HSE06 and twice with dielectric-dependent PBE0, 6 runs (103 atoms): 316 to 611 s each on 16 vCPUs (Intel Xeon).", "melt and quench of the insulator on the channel with PET-MAD, 10 runs (277 atoms): 546 to 2,659 s each on 16 vCPUs (AMD EPYC, Intel Xeon).", "r²SCAN relaxation of the stack in our DFT code, 10 runs (373 atoms): 197 to 676 s each on 16 vCPUs (AMD EPYC, Intel Xeon)."]}